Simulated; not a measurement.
{"step": "CH2CHCH* → CHCHCH* + H*", "face": "NiAl(100)", "about": "Part of a network of reactions for the thermal atomic layer deposition of NiAl on itself. The slab was cut from the crystal at rev-vdW-DF2's lattice (a = 2.881 Å), and is 8.6 Å thick, with its lowest 57% of atoms held and Al outermost. In rev-vdW-DF2 its surface energy is 26% above that of the lowest face that was tried, (110), at chemical potentials midway between those of the film's equilibria with its two neighbouring solids. In rev-vdW-DF2's tests of this slab with Cl, CO and an adatom, a finer k-mesh than the energies' moved an energy of adsorption by up to 0.02 eV (1.4%), a wider cell (where the site was the same) by 0.007 eV (0.4%), and more held layers by 0.03 eV (1.9%), where the percentages are of those energies' mean size.", "method": "Plane-wave PAW DFT in our DFT code. rev-vdW-DF2 made the structures and vibrations, from starts that learned potentials proposed, and r²SCAN+rVV10, optB88-vdW and RPBE are single points on those structures. optB88-vdW is close kin to rev-vdW-DF2, so their agreement shows little, and RPBE has no dispersion, so it binds large fragments too weakly. A star marks what is adsorbed. Each fragment is alone in its cell on a clean face, where a film that grows is crowded and rough. Energies are electronic, with no zero-point energy unless they say so. The slab is Al48Ni36, with its lowest 48 atoms held, in a cell of 1.00 nm² by 25 Å, with a dipole correction. Its k-mesh is 2×2 shifted for structures and 3×3 shifted for energies, which are extrapolated from a Gaussian smearing of 0.2 eV. Each energy had a search for lower electronic states. rev-vdW-DF2's also tested for a magnet, and the other methods have spin only where it found one. Wavenumbers are with the slab held still, so by the reduced mass the stretch of a bond to one of its atoms is too low, by up to about half where that atom is much the lighter. Reactants and products are each at their lowest found, and apart, from runs that aren't among those timed here. Atoms count as bonded within 1.22 times the sum of their covalent radii plus 0.1 Å, and hollows of different stacking aren't told apart.", "search": "The learned potential PET-MAD began 18 scans and 40 guesses with the bonds half made, and refined the lowest, which it also tried at 24 other places. Another learned potential climbed from 32 copies of the lowest tops. DFT tried 1 of the lowest paths, and a lower one may exist. Moves between sites and conformers are taken to be faster than the step. One calculator jumped between all these structures, which is the likely cause of any warning on its trajectory's energy.", "known_errors": ["Against 15 barriers of small molecules on Ru, Rh, Ir and NiAl, derived from measurements (three are those of functionals that match molecular beams, one of them RPBE), the mean absolute error was 0.41 eV (46% of the mean size) in rev-vdW-DF2, 0.50 (55%) in r²SCAN+rVV10, 0.35 (39%) in optB88-vdW and 0.16 (18%) in RPBE. On average rev-vdW-DF2 put the 7 from the gas 0.56 eV (77%) too low, the 5 splittings on the surface 0.29 eV (31%) too low and the 3 recombinations 0.28 eV (22%) too high. In rev-vdW-DF2, 29 differences between them of over 0.2 eV (0.87 on average) were 58% off, and 86% had the right sign. So rev-vdW-DF2 missed our pass mark (0.2 eV and 25%, with differences under 50% off and 85% right in sign). RPBE met it. Trends between faces are barely tested. No measured case had a halogen, a precursor or a large ligand, or was on Mo or a silicide.", "A random 162 steps were searched again on PET-MAD alone, about three times as hard and from another seed. In rev-vdW-DF2 its top was over 0.1 eV lower (about 14% of a typical barrier) in 24, and that much higher in 11. Only 10 of the lower ones were converged saddles that lead to the products, and those were at most 0.5 eV lower.", "As a test of the program alone, VASP made r²SCAN+rVV10 single points on the same structures for 1099 steps of smaller fragments without spin. Its barriers differed from our DFT code's by a mean 0.004 eV (0.6% of their mean size), and by at most 0.03."], "outcome": "The top is a saddle that was converged on DFT's forces, with a negative curvature along its mode. DFT relaxations from its two sides gave the structures before and after it. Those could stop at 0.05 eV/Å, so either may be a shelf and no true minimum.", "top_above_the_reactants_eV": {"rev-vdW-DF2": 0.88, "r²SCAN+rVV10": 0.89, "optB88-vdW": 0.88, "RPBE": 0.88, "range": "0.01 eV, 1% of their mean size (0.01 eV without RPBE)"}, "reaction_energy_eV": {"rev-vdW-DF2": -0.62, "r²SCAN+rVV10": -0.79, "optB88-vdW": -0.67, "RPBE": -0.6, "range": "0.19 eV, 28% of their mean size (0.17 eV without RPBE)", "signs": "agree"}, "rates": {"about": "By transition-state theory, at kT/h over the highest in free energy of the top and the two sides, with no tunnelling, diffusion or count of equivalent paths. Where two fragments meet, a constant is per site, and is to be multiplied by both coverages. The adsorbate's atoms vibrate harmonically on a rigid slab, with imaginary modes and those under 50 cm⁻¹ raised to that, which understates the entropy of what is loosely bound.", "°C": [200, 300, 400], "forward": {"rev-vdW-DF2_zero_point_change_to_the_top_eV": -0.15, "rev-vdW-DF2_prefactor_over_the_top_at_300_°C_per_s": "2.3e+13", "log10_rate_constant_per_s": {"rev-vdW-DF2": [5.4, 6.9, 7.9], "r²SCAN+rVV10": [5.3, 6.8, 7.8], "optB88-vdW": [5.5, 6.9, 7.9], "RPBE": [5.4, 6.9, 7.9], "range": [0.2, 0.1, 0.1], "range_without_RPBE": [0.2, 0.1, 0.1]}}, "backward": {"rev-vdW-DF2_zero_point_change_to_the_top_eV": -0.05, "rev-vdW-DF2_prefactor_over_the_top_at_300_°C_per_s": "6.2e+12", "log10_rate_constant_per_s": {"rev-vdW-DF2": [-2.7, 0.0, 2.0], "r²SCAN+rVV10": [-4.6, -1.6, 0.6], "optB88-vdW": [-3.2, -0.4, 1.6], "RPBE": [-2.5, 0.2, 2.1], "range": [2.1, 1.8, 1.5], "range_without_RPBE": [1.9, 1.6, 1.4]}}}, "in_rev-vdW-DF2": {"apart": {"CH2CHCH*": "C to 2 Al; C to 1 Al (×2)", "CHCHCH*": "C to 2 Al (×2)", "H*": "H to 1 Al"}, "along_the_path": {"before": {"eV_against_the_top_on_the_structures_mesh": -0.79, "parting_C5–H7_Å": 1.11, "bonded": "C to 2 Al; C to 1 Al (×2)"}, "top": {"eV_against_the_top_on_the_structures_mesh": 0.0, "parting_C5–H7_Å": 1.64, "bonded": "C to 2 Al; C to 1 Al; H to 1 Al"}, "after": {"eV_against_the_top_on_the_structures_mesh": -0.5, "parting_C5–H7_Å": 2.87, "bonded": "C to 2 Al; C to 1 Al; H to 1 Al"}}, "at_the_top": {"bonds_to_the_slab_Å": {"C1–Al(s)": [2.05, 2.09], "C5–Al(s)": [2.01], "H7–Al(s)": [1.71]}, "own_bonds_Å": {"C1–H2": 1.1, "C1–C3": 1.43, "C3–H4": 1.1, "C3–C5": 1.4, "C5–H6": 1.1}, "bader_charge_e": -2.29, "bader_charges_e": {"C1": -1.16, "H2": -0.0, "C3": -0.03, "H4": 0.01, "C5": -0.68, "H6": 0.01, "H7": -0.47}, "work_function_eV": {"clean": 4.22, "with_it": 4.18}, "largest_move_of_a_slab_atom_Å": 0.24, "wavenumbers_cm-1": "965i 140 191 265 293 402 461 575 664 774 811 906 1001 1091 1191 1256 1318 1436 2953 2974 2999", "structure_Å": "C1 0.00 0.00 1.66; H2 -0.72 0.59 2.26; C3 0.77 -0.92 2.45; H4 0.64 -0.86 3.54; C5 1.72 -1.82 1.95; H6 2.27 -2.39 2.72; H7 2.97 -0.80 1.63; Al(s) 0.76 1.22 0.15; Al(s) -0.81 -0.93 0.03; Al(s) 1.64 -2.56 0.09; Al(s) 3.29 -0.24 0.04"}}, "run_times": ["a search for a fragment's poses with the learned potential PET-MAD (91 atoms): 508 s on 16 vCPUs (Intel Xeon).", "a search for a step's saddles with the learned potential PET-MAD (91 atoms): 1,323 s on 16 vCPUs (Intel Xeon).", "rev-vdW-DF2 search for a saddle and its ends in our DFT code, with the learned potential PET-MAD choosing the steps (91 atoms): 589 s on 16 vCPUs (Intel Xeon).", "rev-vdW-DF2 relaxation of a slab in our DFT code (84 atoms): 53 s on 16 vCPUs (Intel Xeon).", "rev-vdW-DF2 single point on a slab in our DFT code, with a search for lower electronic states, 3 runs (84 to 91 atoms): 25 to 516 s each on 16 vCPUs (AMD EPYC, Intel Xeon).", "r²SCAN+rVV10 single point on a slab in our DFT code, with a search for lower electronic states, 2 runs (84 to 91 atoms): 103 to 214 s each on 16 vCPUs (AMD EPYC, Intel Xeon).", "optB88-vdW single point on a slab in our DFT code, with a search for lower electronic states, 2 runs (84 to 91 atoms): 37 to 53 s each on 16 vCPUs (AMD EPYC).", "RPBE single point on a slab in our DFT code, with a search for lower electronic states, 2 runs (84 to 91 atoms): 32 to 58 s each on 16 vCPUs (AMD EPYC, Intel Xeon).", "searches for saddles and their ends with a learned potential, and not DFT (91 atoms): 6 s on one shared H100.", "rev-vdW-DF2 force constants of an adsorbate by finite differences in our DFT code, 2 runs (91 atoms): 351 to 1,148 s each on 16 vCPUs (Intel Xeon)."]}